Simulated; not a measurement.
{"series": "Adatoms on Mo(110) under 3% of biaxial tension", "what_changes": "the adatom", "about": "These values are gathered from the members' own records, and the series may have further members that aren't given here. A pair of members is compared in the methods that have both. The methods disagree on it if two put it in opposite orders, each by more than any stated margin, and it's otherwise too close to tell if one is within that margin. Signs are counted likewise. A percentage is null where the mean size is within the margin. Agreement between methods doesn't show that they're right.", "quantities": [{"quantity": "barrier for hopping, in the easiest direction, in eV", "methods_and_checks": ["Plane-wave PAW in the DFT code. Sites and paths were searched on a learned potential that was corrected to each member's first method, and were converged in every semilocal one, while any hybrid's values are single points. A barrier for hopping is the highest saddle on the lowest route that was found from the adatom's lowest site to a copy of it, less that site's energy. On flat faces, mostly of metals, r²SCAN+rVV10's barriers have a median error of 26% against 87 measurements, which misses our mark of 20%. No strained, capped, alloyed or partly covered metal was among them."], "members": [{"member": "Al", "r²SCAN+rVV10": 0.5, "PBEsol": 0.468, "RPBE": 0.442}, {"member": "Ti", "r²SCAN+rVV10": 0.366, "PBEsol": 0.306, "RPBE": 0.318}, {"member": "Mn", "r²SCAN+rVV10": 0.27, "PBEsol": 0.307, "RPBE": 0.25}, {"member": "Co", "note": "Its own record lists a doubt.", "r²SCAN+rVV10": 0.416, "PBEsol": 0.514, "RPBE": 0.431}, {"member": "Ni", "r²SCAN+rVV10": 0.411, "PBEsol": 0.438, "RPBE": 0.371}, {"member": "Cu", "r²SCAN+rVV10": 0.283, "PBEsol": 0.29, "RPBE": 0.219}, {"member": "Mo", "r²SCAN+rVV10": 0.604, "PBEsol": 0.614, "RPBE": 0.573}, {"member": "Ru", "r²SCAN+rVV10": 0.696, "PBEsol": 0.712, "RPBE": 0.65}, {"member": "Ag", "r²SCAN+rVV10": 0.192, "PBEsol": 0.201, "RPBE": 0.141}, {"member": "Ta", "r²SCAN+rVV10": 0.577, "PBEsol": 0.583, "RPBE": 0.544}, {"member": "W", "r²SCAN+rVV10": 0.742, "PBEsol": 0.748, "RPBE": 0.699}, {"member": "Ir", "r²SCAN+rVV10": 0.759, "PBEsol": 0.782, "RPBE": 0.69}, {"member": "Pt", "r²SCAN+rVV10": 0.553, "PBEsol": 0.568, "RPBE": 0.471}, {"member": "Au", "r²SCAN+rVV10": 0.228, "PBEsol": 0.238, "RPBE": 0.163}], "agreement": {"margin": 0.02, "all methods": {"on_each_member's_sign": {"agree": 14, "disagree": 0}, "on_each_pair's_order": {"agree": 84, "disagree": 1, "too_close_to_tell": 6}}, "PBEsol against r²SCAN+rVV10": {"on_each_member's_sign": {"agree": 14, "disagree": 0}, "on_each_pair's_order": {"agree": 84, "disagree": 1, "too_close_to_tell": 6}, "mean_difference": 0.0123, "mean_absolute_difference_as_percent_of_the_mean_size": 5.4, "mean_absolute_difference_in_changes_between_members_as_percent_of_their_mean_size": 15.4}, "RPBE against r²SCAN+rVV10": {"on_each_member's_sign": {"agree": 14, "disagree": 0}, "on_each_pair's_order": {"agree": 87, "disagree": 0, "too_close_to_tell": 4}, "mean_difference": -0.0454, "mean_absolute_difference_as_percent_of_the_mean_size": 10.1, "mean_absolute_difference_in_changes_between_members_as_percent_of_their_mean_size": 11.8}}}, {"quantity": "adsorption energy, in eV", "methods_and_checks": ["Plane-wave PAW in the DFT code. Sites and paths were searched on a learned potential that was corrected to each member's first method, and were converged in every semilocal one, while any hybrid's values are single points. An adsorption energy is from the clean slab and the free atom, and is negative where the atom binds. Against 26 measured adsorption energies of metal atoms, nearly all on metals, r²SCAN+rVV10's median error is 26% (0.53 eV; always guessing the measured median gives 15%), and it binds too strongly in 21. That misses our mark of 10%."], "members": [{"member": "Al", "r²SCAN+rVV10": -4.324, "PBEsol": -4.306, "RPBE": -3.62}, {"member": "Ti", "r²SCAN+rVV10": -4.855, "PBEsol": -5.658, "RPBE": -4.678}, {"member": "Mn", "r²SCAN+rVV10": -3.321, "PBEsol": -3.714, "RPBE": -2.843}, {"member": "Co", "note": "Its own record lists a doubt.", "r²SCAN+rVV10": -4.267, "PBEsol": -5.259, "RPBE": -3.97}, {"member": "Ni", "r²SCAN+rVV10": -4.497, "PBEsol": -5.239, "RPBE": -4.109}, {"member": "Cu", "r²SCAN+rVV10": -3.769, "PBEsol": -3.764, "RPBE": -2.951}, {"member": "Mo", "r²SCAN+rVV10": -4.939, "PBEsol": -6.006, "RPBE": -4.778}, {"member": "Ru", "r²SCAN+rVV10": -6.275, "PBEsol": -7.266, "RPBE": -5.816}, {"member": "Ag", "r²SCAN+rVV10": -3.066, "PBEsol": -3.05, "RPBE": -2.25}, {"member": "Ta", "r²SCAN+rVV10": -7.173, "PBEsol": -7.81, "RPBE": -6.494}, {"member": "W", "r²SCAN+rVV10": -6.614, "PBEsol": -7.456, "RPBE": -6.185}, {"member": "Ir", "r²SCAN+rVV10": -7.51, "PBEsol": -8.234, "RPBE": -6.757}, {"member": "Pt", "r²SCAN+rVV10": -6.738, "PBEsol": -6.978, "RPBE": -5.745}, {"member": "Au", "r²SCAN+rVV10": -4.192, "PBEsol": -4.127, "RPBE": -3.191}], "agreement": {"margin": 0.02, "all methods": {"on_each_member's_sign": {"agree": 14, "disagree": 0}, "on_each_pair's_order": {"agree": 87, "disagree": 3, "too_close_to_tell": 1}}, "PBEsol against r²SCAN+rVV10": {"on_each_member's_sign": {"agree": 14, "disagree": 0}, "on_each_pair's_order": {"agree": 87, "disagree": 3, "too_close_to_tell": 1}, "mean_difference": -0.523, "mean_absolute_difference_as_percent_of_the_mean_size": 10.5, "mean_absolute_difference_in_changes_between_members_as_percent_of_their_mean_size": 28.7}, "RPBE against r²SCAN+rVV10": {"on_each_member's_sign": {"agree": 14, "disagree": 0}, "on_each_pair's_order": {"agree": 88, "disagree": 3}, "mean_difference": 0.582, "mean_absolute_difference_as_percent_of_the_mean_size": 11.4, "mean_absolute_difference_in_changes_between_members_as_percent_of_their_mean_size": 19.3}}}]}